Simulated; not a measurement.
{"formula": "CrFe6Ge", "space_group": "P4/mmm", "property": "surface energy and work function", "of": {"face": "(0 0 1)", "terminations": ["2 Fe, with CrFe at 1.41 Å beneath it as cut", "FeGe, with 2 Fe at 1.42 Å beneath it as cut"]}, "method": {"name": "r²SCAN on a slab", "program": "dft", "known_error": "In our r²SCAN tests on four faces of Fe and Ni, work functions were 0.25 to 1.0 eV too low, and Fe's mean surface energy matched measurement; other magnets' are untested."}, "notes": ["The slab was started in the crystal's magnetic order, and no other was tried at the face.", "The surface stress is rough: in our test on one face of a metal, it went from 0.8 to 1.9 N/m with the mesh and the thickness.", "The moments are sizes, for each element's outermost atoms, however deep those lie. Each is within a sphere whose radius is about 0.4 of its atom's shortest bond, so a change in that bond at the face changes the value by that alone.", "The cut breaks 35.4 Fe–Fe (2.50 to 2.83 Å), 29.5 Fe–Ge (2.50 to 2.83 Å) and 5.9 Cr–Fe (2.83 Å) bonds per nm², for the two new faces together.", "The slab's two sides differ, so its energy and stress are their means, and any pair of numbers is in the order of the terminations.", "The slab is bare and stoichiometric. A learned potential (PET-OMat) chose its cut and starting positions, from which r²SCAN relaxed it, with its middle held. A reconstruction may have been missed, and no other thickness was tried.", "The remaining notes are on the crystal's structure and ground state.", "r²SCAN puts the magnetic metals Cr, Fe and Co too low in energy beside many of their compounds, so one that has been made can seem unstable, most of all where that element is among its competing phases.", "r²SCAN can give a metal moments that are too large, or that the real one lacks, and can choose the wrong order."], "values": {"mean_surface_energy_J_per_m2": 2.03, "work_function_eV": [3.97, 3.98], "mean_tensile_surface_stress_averaged_over_directions_N_per_m": 2.2, "outer_atoms_move_out_from_slab_middle_A": [{"Fe": -0.07}, {"Fe": -0.03, "Ge": 0.04}], "moment_within_spheres_of_topmost_atoms_μB": [{"Fe": 3.13, "Cr": 2.19}, {"Fe": 3.04, "Cr": 2.58}], "their_moment_within_spheres_in_the_crystal_μB": [{"Fe": 2.54, "Cr": 2.5}, {"Fe": 2.73, "Cr": 2.5}]}, "structure": {"cell": {"a": 4.116, "c": 5.65}, "sites": [["Cr", "1a", 0, 0, 0], ["Fe", "1b", 0, 0, 0.5], ["Fe", "1c", 0.5, 0.5, 0], ["Fe", "4i", 0, 0.5, 0.2493], ["Ge", "1d", 0.5, 0.5, 0.5]], "relaxed_in": "r²SCAN", "starting_structure": "a calculated one from the Open Quantum Materials Database", "slab": {"atoms": 16, "thickness_A": 11.3, "surface_cell": {"a": 4.12, "b": 4.12, "gamma": 90.0}}}, "ground_state": {"method": "r²SCAN", "program": "dft", "energy_above_hull_meV_per_atom": 116, "magnetic_order": "ferrimagnetic"}, "run_times": {"this_property": ["The learned potential PET-OMat, first guess at the structure, which DFT may not use (8 atoms): 8 s on 4 vCPUs (Intel Xeon).", "The learned potential PET-OMat, screening and relaxations of candidate slabs, 3 runs (at most 96 atoms): from 21 s (1 face) to 2.5 min (13 faces) on 16 vCPUs, summing to 3.7 min.", "r²SCAN relaxation in a fixed cell, 5 runs (spin-polarised, cell with vacuum): from 84 s (16 atoms, 81 k-points, 10 steps) to 4.4 min (32 atoms, 54 k-points, 5 steps) on 16 vCPUs, summing to 14 min.", "r²SCAN single point, 9 runs (spin-polarised): from 21 s (8 atoms, 2,240 k-points) to 4.4 min (32 atoms, 112 k-points, cell with vacuum) on 16 vCPUs, summing to 16 min.", "Together these used 9.0 vCPU-hours.", "These runs were for 5 cuts of its faces together."]}}